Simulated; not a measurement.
{"formula": "MnSe2", "space_group": "R-3m", "property": "relaxed structure and formation energy", "method": {"name": "r²SCAN+rVV10", "program": "dft", "known_error": "On layered crystals in our tests, it missed measured formation enthalpies by 0.08 eV per atom and volumes by 1.9% on average. Its competing phases and elements may have used any of our builds. Put on one zero, their energies agreed within 0.13 meV per atom in nine of ten, but about one magnetic run in fifty ended in another state."}, "notes": ["A learned potential took the relaxation's first steps, and DFT finished it. No distortion of lower symmetry was looked for, except any that an order of spins or orbitals brings, so the crystal may be unstable against one.", "The hull is built from a list of measured and predicted phases of these elements, in the same method. Most of those were relaxed by a learned potential and then loosely by DFT, which in a few left the potential's cell as it was.", "In our tests the cohesive energies of 22 transition metals missed by 0.4 eV per atom on average, and a compound carries its elements' errors in proportion.", "The states at the Fermi level are averaged over about 0.1 eV.", "The formation energy is relative to antiferromagnetic δ-Mn (lower in r²SCAN+rVV10 than its usual form) and trigonal Se.", "Without a U, r²SCAN+rVV10 can turn an insulating sulfide or selenide with moments into a metal, as r²SCAN did GaV₄S₈ in our tests, though most such metals had no gap in HSE06 either.", "r²SCAN+rVV10 can give a metal moments that are too large, or that the real one lacks, and can choose the wrong order.", "r²SCAN's large moments on Mn made several metals' volumes over 5% too large in our tests."], "caution": "Some of these results are doubtful; see the notes after them.", "values": {"formation_energy_eV_per_atom": -0.679, "energy_above_hull_meV_per_atom": 6, "cohesive_energy_eV_per_atom": 3.63, "band_gap_eV": 0.0, "states_at_fermi_level_per_eV_per_atom": 0.25, "unenhanced_sommerfeld_coefficient_mJ_per_K2_per_mol_of_atoms": 0.58, "density_g_per_cm3": 5.48, "volume_Å3_per_atom": 21.49, "magnetic_order": "ferromagnetic", "kind_of_order_is_decided_in_this_method": true, "net_moment_μB_per_formula_unit": 3.0, "dimensions_of_bonding": 2, "is_polar": false, "nearest_neighbours_Å": {"Mn–Se": 2.48}, "neighbours": {"Mn": "6 Se at 2.48 Å [MnSe₆ octahedron]", "Se": "3 Mn at 2.48 Å"}, "shortest_distances_of_other_pairs_Å": {"Mn–Mn": 3.54}, "lowest_mixture_of_other_formulas": [{"formula": "Mn2Se3", "space_group": "C2/m", "share_of_atoms": 0.833, "formation_energy_eV_per_atom": -0.777, "structure_is_from": "Alexandria"}, {"formula": "Se", "share_of_atoms": 0.167}], "energy_above_that_mixture_meV_per_atom": -31}, "measured": ["Measured on MnSe2 (Pa-3): formation enthalpy -180.5 kJ/mol (298 K).", "Measured on MnSe2 (Pa-3): formation enthalpy -180.5 kJ/mol (single crystal, 298.15 K, recalculated from 630-760 K with estimated heat capacity, emf).", "Measured on MnSe2 (P-3m1): saturation moment per atom 1.3 μB (monolayer, film, approximate, MBE-grown on GaSe-seeded GaAs).", "Measured on MnSe2 (Pa-3): volume 22.02 Å³/atom (diffraction)."], "structure": {"cell": {"a": 3.541, "c": 17.803}, "sites": [["Mn", "3a", 0, 0, 0], ["Se", "6c", "1/3", "-1/3", 0.4121]], "relaxed_in": "r²SCAN+rVV10", "before_relaxation": {"source": "a guess, made by putting other elements into another crystal's structure, and relaxing or resizing it with learned potentials", "space_group": "R-3m", "cell": {"a": 3.539, "c": 20.724}, "sites": [["Mn", "3a", 0, 0, 0], ["Se", "6c", 0, 0, 0.4011]]}}, "notes_on_the_results": {"notes": ["The crystal's relaxation moved far from the starting structure.", "Through its 6 Se, Mn shares edges with 6 Mn.", "The strongest bonds, judged by their lengths, form layers, and the shortest contact between those is Se–Se at 3.74 Å.", "The crystal lies 6 meV per atom above another structure of this formula, one built by analogy with a form of VSe₂, in space group P-3m1. That structure has a formation energy of −0.685 eV per atom and 20.9 Å³ per atom, and is listed with 3 atoms in its primitive cell. On its own mesh of k-points, that structure's gap is zero in r²SCAN+rVV10 (a full calculation may find another magnetic order, and a gap that differs by about 1 eV).", "Another structure of this formula, a measured one (COD 1010097) in space group Pa-3, lies 44 meV per atom above the crystal.", "It has no gap, as the valence and conduction bands overlap, by at least 0.51 eV."]}, "run_times": {"relaxation_and_ground_state": ["The learned potential PET-OMat, first guess at the structure, which DFT may not use (3 atoms): 10 s on 4 vCPUs (AMD EPYC).", "r²SCAN+rVV10 single point, 9 runs (spin-polarised): from 6 s (3 atoms, 784 k-points, light settings) to 11 s (6 atoms, 361 k-points, light settings) on 4 vCPUs (AMD EPYC), summing to 73 s.", "r²SCAN+rVV10 single point, 9 runs (spin-polarised): from 6 s (6 atoms, 392 k-points, light settings) to 22 s (12 atoms, 400 k-points, light settings) on 16 vCPUs (AMD EPYC), summing to 2.0 min.", "r²SCAN+rVV10 relaxation, 10 runs (spin-polarised): from 5 s (6 atoms, 289 k-points, 2 steps) to 70 s (12 atoms, 800 k-points, 4 steps) on 16 vCPUs (AMD EPYC), summing to 4.6 min.", "r²SCAN+rVV10 relaxation (3 atoms, 578 k-points, spin-polarised, 2 steps): 11 s on 4 vCPUs (AMD EPYC).", "r²SCAN+rVV10 single point with band energies, 7 runs (3 atoms, 3,249 k-points, spin-polarised): from 17 s (bands at 30 k-points) to 27 s (bands at 894 k-points) on 16 vCPUs (AMD EPYC), summing to 2.6 min.", "Together these used 2.6 vCPU-hours."]}}